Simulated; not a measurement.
{"material": "amorphous Si₄₀B₃₉Al₂₁ oxynitride with 19% N", "family": "silicate glasses and oxynitrides", "design": {"base": "Si", "second": "B", "second_percent": 39, "third": "Al", "third_percent": 21, "fourth": null, "fourth_percent": 0, "nitrogen": 19}, "nominal_atomic_percent": {"Al": 8.23, "B": 15.28, "N": 11.56, "O": 49.27, "Si": 15.67}, "method": "One cell of this glass, which learned potentials quenched from the melt and DFT then relaxed. One cell's values scatter about the glass's. Springs kept the hot anions from pairing. So fast a quench leaves more disorder than a real glass has, and the composition may really crystallise or unmix. VASP then calculated the cells in r²SCAN+rVV10 at one k-point, without spin. A cell counts as relaxed if no force is over 0.15 eV/Å. A learned potential proposes how the ions follow a strain or a field, and directions in which it slides are pinned. That can leave one cell's modulus a fifth too high. The moduli are Voigt's averages, an upper bound. Neighbours are counted within 1.32 times the cation's usual distance to its three nearest anions, and their means are over the cations. The mean bond length averages each kind of bond's median. The formation energy is from the elements' crystals and molecules, whose runs had their own cutoff and k-meshes, with no correction. The electrons' responses are plain r²SCAN's. The spectrum is of independent electrons on a finer mesh, with the empty bands raised by HSE06's shift. Tauc's line is fitted where α is 30,000 to 200,000 per cm, and no gap is given where it ends well below the cells' lowest transitions. The index is at 633 nm, from ε∞ in a finite field, with that spectrum's dispersion.", "check_against_measurements": {"summary": "Against measurements on dense films and bulk glasses of oxides and oxynitrides, this method's mean error, and its root-mean-square error in a change, were: density 1% low and 5% (45 cases); Young's modulus 18% low and 21% (29 cases); index 1% high and 3% (34 cases); dielectric constant κ 3% low and 37% (76 cases); Tauc gap 13% low and 23% (31 cases, and 1 with no value). Over amorphous materials of all sorts, they were 1% high and 2% for 50 bond lengths, and 1% high and 13% for 53 coordination numbers. No formation energy or thermal conductivity was compared.", "properties": {"density": {"bar": "met", "least_change_taken_as_resolved": "12%"}, "Young's modulus": {"bar": "missed, with an error in a change of 21% (23% among films), against a bar of 11% and 64% for predicting no change", "least_change_taken_as_resolved": "26%"}, "refractive index": {"bar": "missed, with an error in a change of 4.1% among films, against a bar of 3.5% and 19% for predicting no change", "least_change_taken_as_resolved": "7%"}, "dielectric constant κ": {"bar": "missed, with an error in a change of 37% (45% among films), against a bar of 15% and 90% for predicting no change", "least_change_taken_as_resolved": "57%"}, "Tauc gap": {"bar": "missed, with an error in a change of 23%, against a bar of 9% and 39% for predicting no change", "least_change_taken_as_resolved": "26%"}, "mean bond length": {"bar": "missed, with an error in a change of 2.7% among films, against a bar of 2% and 22% for predicting no change", "least_change_taken_as_resolved": "4%"}, "mean coordination number": {"bar": "missed, with an error in a change of 13% (15% among films), against a bar of 10% and 69% for predicting no change", "least_change_taken_as_resolved": "17%"}}}, "caution": "Some of these results are doubtful; see the notes after them.", "atoms_in_the_cell": {"Al": 8, "B": 16, "N": 12, "O": 50, "Si": 16}, "density_g_per_cm3": 2.372, "youngs_modulus_gpa": 90.724, "mean_coordination": 3.625, "mean_bond_length_angstrom": 1.602, "formation_energy_ev_per_atom": -2.424, "static_dielectric_constant": 4.956, "refractive_index": 1.601, "tauc_gap_ev": 6.11, "bulk_modulus_gpa": 55.715, "shear_modulus_gpa": 36.922, "electronic_dielectric_constant": 2.524, "hse06_gap_between_levels_at_gamma_ev": 5.382, "failures": [], "structure_from_the_learned_potential": {"cubic_cell_side_angstrom": 10.828, "positions_angstrom": {"Al": [[1.971, 7.062, 3.169], [0.988, 9.733, 5.123], [2.864, 2.351, 1.316], [0.423, 1.427, 1.438], [6.396, 2.565, 3.072], [10.317, 6.677, 8.487], [2.473, 4.976, 5.257], [8.925, 10.803, 0.921]], "B": [[5.304, 8.386, 5.951], [5.753, 8.709, 8.357], [7.606, 9.525, 9.68], [9.082, 0.685, 9.131], [6.779, 6.62, 1.907], [0.28, 6.854, 0.437], [8.114, 4.866, 8.201], [9.186, 9.361, 5.089], [2.432, 8.001, 0.69], [10.417, 10.636, 3.001], [7.7, 4.843, 3.493], [9.275, 2.623, 10.697], [2.788, 0.37, 3.402], [4.144, 4.162, 10.218], [6.345, 7.661, 10.503], [4.165, 2.335, 3.881]], "N": [[8.528, 10.567, 10.047], [7.736, 5.536, 2.167], [9.412, 0.183, 7.822], [1.868, 1.101, 0.417], [4.227, 3.034, 0.199], [1.842, 5.279, 3.581], [3.329, 1.521, 2.994], [4.023, 5.208, 9.476], [6.175, 7.283, 5.748], [7.596, 5.606, 4.675], [6.345, 7.483, 2.99], [5.422, 7.745, 9.388]], "O": [[5.39, 4.52, 5.919], [0.507, 6.888, 9.969], [6.161, 1.498, 1.456], [1.298, 3.076, 1.9], [9.466, 1.918, 5.624], [2.966, 6.502, 5.867], [1.287, 7.39, 1.397], [1.205, 7.892, 4.593], [10.134, 4.447, 2.622], [10.286, 9.178, 6.142], [7.486, 3.691, 8.563], [4.385, 0.336, 0.036], [6.229, 6.713, 0.643], [7.813, 10.364, 2.13], [9.555, 1.735, 0.927], [9.966, 6.383, 0.991], [2.86, 7.718, 8.595], [4.844, 3.332, 3.246], [7.747, 3.485, 3.439], [8.314, 10.406, 5.452], [5.175, 9.843, 2.392], [6.384, 0.996, 3.82], [5.036, 2.692, 7.715], [3.528, 7.756, 2.846], [0.635, 9.393, 8.557], [10.509, 10.406, 1.662], [0.961, 0.637, 5.588], [6.811, 9.568, 8.556], [2.909, 10.385, 8.973], [5.015, 8.882, 7.198], [9.292, 2.036, 9.462], [2.901, 3.813, 6.413], [9.346, 5.232, 8.57], [2.185, 10.152, 3.723], [10.709, 1.159, 3.271], [10.266, 9.765, 3.985], [8.577, 8.209, 4.605], [7.265, 1.546, 7.053], [0.6, 6.74, 7.076], [6.331, 1.714, 9.655], [2.404, 9.327, 0.498], [0.693, 3.187, 4.532], [9.097, 3.931, 0.202], [4.817, 8.992, 4.807], [2.109, 9.004, 6.551], [7.381, 8.551, 10.624], [4.286, 2.117, 5.218], [7.333, 5.693, 7.443], [3.336, 7.142, 0.232], [9.279, 8.117, 8.334]], "Si": [[3.916, 6.879, 9.552], [1.682, 7.406, 6.122], [9.189, 5.035, 1.425], [2.823, 10.725, 10.586], [2.193, 9.151, 8.23], [10.033, 9.41, 7.774], [5.281, 1.677, 0.033], [6.548, 5.65, 6.054], [4.41, 3.287, 6.36], [8.585, 0.813, 6.464], [4.915, 8.451, 3.248], [0.781, 4.072, 3.136], [6.372, 0.087, 2.514], [6.563, 2.436, 8.208], [0.06, 1.741, 4.903], [7.285, 7.287, 4.432]]}}, "structure_relaxed_by_dft": {"cubic_cell_side_angstrom": 10.814, "positions_angstrom": {"Al": [[1.952, 7.061, 3.159], [1.0, 9.729, 5.121], [2.864, 2.354, 1.317], [0.418, 1.443, 1.428], [6.407, 2.559, 3.062], [10.313, 6.661, 8.473], [2.479, 4.97, 5.246], [8.921, 10.77, 0.918]], "B": [[5.28, 8.379, 5.946], [5.725, 8.699, 8.348], [7.596, 9.503, 9.663], [9.066, 0.68, 9.11], [6.758, 6.601, 1.907], [0.269, 6.861, 0.432], [8.112, 4.861, 8.199], [9.182, 9.34, 5.071], [2.442, 7.983, 0.701], [10.413, 10.62, 2.99], [7.694, 4.833, 3.5], [9.246, 2.624, 10.675], [2.801, 0.378, 3.404], [4.136, 4.153, 10.197], [6.324, 7.638, 10.489], [4.173, 2.341, 3.884]], "N": [[8.528, 10.538, 10.025], [7.723, 5.534, 2.178], [9.388, 0.18, 7.8], [1.869, 1.102, 0.421], [4.232, 3.032, 0.202], [1.849, 5.282, 3.574], [3.336, 1.536, 2.993], [4.01, 5.181, 9.424], [6.168, 7.287, 5.755], [7.573, 5.595, 4.679], [6.319, 7.465, 2.991], [5.398, 7.73, 9.378]], "O": [[5.384, 4.516, 5.957], [0.51, 6.887, 9.949], [6.175, 1.495, 1.455], [1.294, 3.081, 1.892], [9.442, 1.923, 5.597], [2.976, 6.498, 5.855], [1.276, 7.386, 1.397], [1.207, 7.889, 4.588], [10.123, 4.46, 2.614], [10.278, 9.166, 6.131], [7.461, 3.691, 8.545], [4.39, 0.338, 0.05], [6.203, 6.688, 0.644], [7.814, 10.334, 2.134], [9.533, 1.726, 0.914], [9.932, 6.393, 0.974], [2.846, 7.702, 8.587], [4.868, 3.339, 3.258], [7.762, 3.475, 3.436], [8.302, 10.385, 5.431], [5.166, 9.835, 2.385], [6.379, 0.993, 3.823], [5.008, 2.668, 7.731], [3.503, 7.761, 2.814], [0.634, 9.396, 8.547], [10.508, 10.393, 1.65], [0.962, 0.645, 5.588], [6.791, 9.556, 8.542], [2.915, 10.373, 8.965], [4.98, 8.871, 7.191], [9.263, 2.035, 9.439], [2.884, 3.813, 6.416], [9.352, 5.21, 8.565], [2.195, 10.145, 3.727], [10.703, 1.163, 3.263], [10.265, 9.751, 3.978], [8.577, 8.184, 4.582], [7.248, 1.551, 7.033], [0.602, 6.724, 7.064], [6.343, 1.707, 9.649], [2.431, 9.309, 0.504], [0.698, 3.194, 4.524], [9.069, 3.928, 0.205], [4.794, 8.977, 4.794], [2.109, 8.997, 6.545], [7.366, 8.526, 10.611], [4.289, 2.119, 5.223], [7.341, 5.706, 7.446], [3.321, 7.102, 0.229], [9.269, 8.095, 8.324]], "Si": [[3.903, 6.848, 9.534], [1.687, 7.397, 6.116], [9.166, 5.041, 1.421], [2.826, 10.713, 10.577], [2.192, 9.14, 8.224], [10.013, 9.394, 7.761], [5.287, 1.677, 0.036], [6.538, 5.653, 6.067], [4.395, 3.28, 6.376], [8.565, 0.814, 6.44], [4.896, 8.44, 3.234], [0.783, 4.081, 3.128], [6.375, 0.08, 2.517], [6.547, 2.429, 8.197], [0.064, 1.75, 4.893], [7.269, 7.278, 4.429]]}}, "notes_on_the_results": {"known_limit": "Over the 6 cells of amorphous Si₄₀B₃₉Al₂₁ oxynitride with 19% N, 8 of the 92 B atoms have only two neighbours. The learned potential's fast quench often leaves such atoms, so boron's coordination here, and the properties that depend on it, needn't be a real glass's."}, "run_times": ["melt and quench on the learned potential PET-MAD-S 1.6 (with VASP's single points, to correct its pressure), 6 runs (97 to 102 atoms): 5,356 to 5,722 s each on 4 vCPUs (AMD EPYC).", "r²SCAN+rVV10 relaxation in VASP, 6 runs (97 to 102 atoms): 236 to 375 s each on 16 vCPUs (AMD EPYC, Intel Xeon).", "r²SCAN response to a field in VASP, 4 runs (97 to 102 atoms): 510 to 1,315 s each on 16 vCPUs (AMD EPYC, Intel Xeon).", "r²SCAN+rVV10 force constants in VASP, 4 runs (97 to 102 atoms): 432 to 638 s each on 16 vCPUs (AMD EPYC, Intel Xeon).", "r²SCAN+rVV10 elastic constants in VASP, 5 runs (97 to 102 atoms): 556 to 844 s each on 16 vCPUs (AMD EPYC, Intel Xeon).", "HSE06 levels in VASP, 4 runs (97 to 102 atoms): 74 to 162 s each on 16 vCPUs (AMD EPYC, Intel Xeon).", "r²SCAN optical spectrum in VASP, 4 runs (97 to 102 atoms): 432 to 565 s each on 16 vCPUs (AMD EPYC).", "r²SCAN+rVV10 elastic constants in VASP, with no result: 592 s on 16 vCPUs (AMD EPYC)."]}